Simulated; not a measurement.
{"formula": "Cd2PtI8", "space_group": "C2/m", "property": "electric field gradients and quadrupole couplings", "method": {"name": "r²SCAN+rVV10", "program": "dft", "known_error": "In our tests on 74 crystals, 83 quadrupole couplings of various elements lay typically 10% from the measured ones, and within 25% four times in five, though small ones can be far off."}, "notes": ["The gradients are for atoms at rest. Vzz is the tensor's principal value of largest size. A coupling is the size of eQVzz/h, for the isotope's tabulated quadrupole moment Q (Stone, IAEA, INDC(NDS)-0833, 2021). A site's number counts its element's sites in the structure's order.", "Spin–orbit coupling is left out, which can move the gradients at and beside Pt and I. In our tests it moved some heavy elements' by next to nothing, and Bi's in Bi₂Se₃ by over half.", "The remaining notes are on the crystal's structure and ground state.", "In our tests on compounds of Rh, Ir, Pd, Pt or Au with oxygen or a halogen, the gap in r²SCAN+rVV10 was typically 30 to 50% narrower than HSE06's, which may itself be too wide.", "With spin–orbit coupling a gap in r²SCAN+rVV10 is usually too narrow, so it needn't be nearer the real one than the gap without."], "caution": "Some of these results are doubtful; see the notes after them.", "structure": {"cell": {"a": 14.747, "b": 7.974, "c": 7.19, "beta": 93.23}, "sites": [["Cd", "4i", 0.1574, 0, 0.4704], ["Pt", "2a", 0, 0, 0], ["I", "4i", 0.1656, 0, 0.8602], ["I", "4i", 0.3359, 0, 0.3848], ["I", "8j", 0.0604, 0.241, 0.2412]], "relaxed_in": "r²SCAN+rVV10", "starting_structure": "a calculated one from the Alexandria database"}, "values": {"sites": {"Cd": {"Vzz_1e21_V_per_m2": 7.22, "asymmetry": 0.33}, "Pt": {"Vzz_1e21_V_per_m2": null}, "I1": {"Vzz_1e21_V_per_m2": 70.0, "asymmetry": 0.88, "Vzz_axis": "towards a neighbouring Pt", "isotope": "127I", "quadrupole_coupling_size_MHz": 1165, "highest_NQR_line_MHz": 314}, "I2": {"Vzz_1e21_V_per_m2": 33.0, "asymmetry": 0.27, "Vzz_axis": "towards a neighbouring Cd", "isotope": "127I", "quadrupole_coupling_size_MHz": 548, "highest_NQR_line_MHz": 162}, "I3": {"Vzz_1e21_V_per_m2": 68.4, "asymmetry": 0.75, "Vzz_axis": "towards a neighbouring Pt", "isotope": "127I", "quadrupole_coupling_size_MHz": 1138, "highest_NQR_line_MHz": 313}}}, "ground_state": {"method": "r²SCAN+rVV10", "program": "dft", "energy_above_hull_meV_per_atom": 48, "magnetic_order": "none"}, "notes_on_the_results": {"notes": ["In 10²¹ V/m², Vzz comes out as +6.02 (asymmetry 0.21) at Pt. That isn't given as a value, since it's what is left of large parts that cancel, on which our codes have disagreed.", "By Löwdin's projections, I1's p orbital along the axis of Vzz holds 1.45 electrons, and the two across it 1.89 each on average; I2's p orbital along the axis of Vzz holds 1.73 electrons, and the two across it 1.90 each on average; I3's p orbital along the axis of Vzz holds 1.45 electrons, and the two across it 1.90 each on average. These counts move charge from anions to cations, so they compare only between sites with like neighbours, and to about 0.03 electron. In our tests such counts followed large changes of a gradient, but not always those of about 10%.", "Where the asymmetry is near 1, Vzz's sign and axis say little."]}, "run_times": {"this_property": ["r²SCAN+rVV10 single point with electric field gradients (11 atoms, 90 k-points): 7 s on 16 vCPUs (AMD EPYC).", "r²SCAN+rVV10 single point (11 atoms, 90 k-points): 20 s on 16 vCPUs (Intel Xeon).", "Together these used 7.2 vCPU-minutes."]}}